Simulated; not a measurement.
{"formula": "ZrNbC2", "space_group": "R-3m", "property": "orbital make-up of the electronic states", "method": {"name": "r²SCAN, with Löwdin's projections of the states", "program": "our DFT code", "known_error": "In our tests on 61 crystals, our DFT code and VASP agreed within 0.05 eV on a centre and 1 point on a share nine times in ten, but another choice of orbitals often changes a share by 10 to 60% of itself, and typically moves a centre by 0.1 eV, or by 0.3 for an early metal's d and 0.7 for a metal's p."}, "notes": ["Our DFT code projects the states on free atoms' orbitals, made orthogonal by Löwdin's method, and our own script averages over energy, so counts and shares are approximate.", "A shell's centre is the mean energy of the middle 80% of its filled states, over all its element's atoms, and its marks are the means around their 10% and 90% points. Its count includes its share of the bonds, so a formally empty shell has one too.", "Energies are from the Fermi level, and states are counted down to −17 eV. A shell may have gaps between its marks, so its centre is a mean and needn't be a level. Weight in a distant band can pull a mark far out, and the centre too.", "Densities of states are of both spins, and are converged to about 5%, except beside narrow peaks and in dips. Those at the Fermi level are averaged over about 0.1 eV, so beside a steep edge they take in its tail.", "The rest of the states lies in shells that aren't named, such as most elements' outer s, or in no orbital, as between the atoms. Most metals' empty p shells aren't projected on, so their neighbours' counts and shares take in part of that weight."], "structure": {"cell": {"a": 3.24, "c": 15.938}, "sites": [["Zr", "3a", 0, 0, 0], ["Nb", "3b", 0, 0, 0.5], ["C", "6c", 0, 0, 0.2461]], "relaxed_in": "r²SCAN", "starting_structure": "a calculated one from the Materials Project"}, "values": {"filled_shells": {"Zr 4d": {"electrons_per_atom": 2.8, "centre_eV": null, "lower_mark_eV": null, "upper_mark_eV": -1.6}, "Nb 4d": {"electrons_per_atom": 3.8, "centre_eV": null, "lower_mark_eV": null, "upper_mark_eV": -1.4}, "C 2p": {"electrons_per_atom": 3.3, "centre_eV": -3.73, "lower_mark_eV": -5.4, "upper_mark_eV": -1.7}}, "states_at_the_fermi_level_per_eV_per_atom": 0.31, "mean_states_per_eV_per_atom_in_ranges_from_the_fermi_level": {"−1.5 to 0 eV": 0.2, "−0.3 to 0 eV": 0.31, "0 to 0.3 eV": 0.3, "0 to 1.5 eV": 0.33}, "shares_at_the_fermi_level_percent": {"Nb 4d": 46, "C 2p": 28, "Zr 4d": 22, "the rest": 4}, "states_at_the_fermi_level_per_eV_per_atom_of_its_element": {"Zr 4d": 0.27, "Nb 4d": 0.57, "C 2p": 0.17}}, "ground_state": {"method": "r²SCAN", "program": "our DFT code", "energy_above_hull_meV_per_atom": 0, "magnetic_order": "none"}, "notes_on_the_results": {"notes": ["Part of Zr 4d lies far down, among the s bands, which pull its lower mark down to −10.1 eV, and can pull its centre too, which comes out at −4.12 eV, so neither is given as a value.", "Part of Nb 4d lies far down, among the s bands, which pull its lower mark down to −9.8 eV, and can pull its centre too, which comes out at −4.30 eV, so neither is given as a value.", "Within 1.5 eV of the Fermi level the density of states, per eV and atom and averaged over about 0.1 eV, is highest (0.40) at the upper end of that range. Within 1.5 eV of the Fermi level it is lowest (0.12) at −1.25 eV."]}, "run_times": {"this_property": ["Our DFT code, r²SCAN single point with density of states (4 atoms, 13×13×13 k-mesh, 24×24×24 k-mesh for the density of states): 20 s on 4 vCPUs (AMD EPYC)."]}}